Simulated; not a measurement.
{"series": "Pd in place of Ge at the dislocations of Ge", "what_changes": "the dislocation", "about": "These values are gathered from the members' own records, and the series may have further members that aren't given here. A pair of members is compared in the methods that have both. The methods disagree on it if two put it in opposite orders, each by more than any stated margin, and it's otherwise too close to tell if one is within that margin. Signs are counted likewise. A percentage is null where the mean size is within the margin. Agreement between methods doesn't show that they're right.", "quantities": [{"quantity": "the binding energy at the best place found, with the Fermi level at mid-gap unless a note says otherwise, in eV (positive for attraction)", "methods_and_checks": ["Plane-wave PAW DFT, on periodic arrays of dislocations 1 to 4 nm apart. r²SCAN relaxed the structures, and the other methods are single points. This kind of calculation missed its small check against measurements. In Si, r²SCAN binds neutral O 44% and neutral B 90% more strongly than measured, and neutral Au 53% more weakly, though measurements average over sites. A weaker check of sites, mostly against images of nitride alloys, passed with 9 of 10: in eight cases in GaN, AlN and diamond (four from one experiment) r²SCAN puts the solute on the observed side of the core, as its size alone would, and in GaN it picks the dislocation that gathers more Al, but not the one that gathers more Mg. Binding energies in other hosts, and the charge levels, are unchecked."], "members": [{"member": "30° Shockley partial", "note": "Its charge is −1 at the core and 0 in the perfect crystal. Its record lists doubts.", "r²SCAN": 1.01, "HSE06": 1.22, "dielectric-dependent r²SCAN hybrid": 1.1}, {"member": "90° Shockley partial (double period)", "note": "Its charge is −2 at the core and 0 in the perfect crystal. Its record lists doubts.", "r²SCAN": 0.98, "HSE06": 1.25, "dielectric-dependent r²SCAN hybrid": 1.08}, {"member": "90° Shockley partial (single period)", "note": "Its record lists doubts.", "r²SCAN": 1.39, "HSE06": 1.58, "dielectric-dependent r²SCAN hybrid": 1.46}, {"member": "perfect screw dislocation (glide set)", "note": "Its Fermi level is 48% of the way up the gap. In r²SCAN the clean cell would itself take up charge at that Fermi level, so the neutral line isn't the true reference there. Its record lists other doubts.", "r²SCAN": 1.36, "HSE06": 1.56, "dielectric-dependent r²SCAN hybrid": 1.43}], "agreement": {"margin": 0.03, "all methods": {"on_each_member's_sign": {"agree": 4, "disagree": 0}, "on_each_pair's_order": {"agree": 4, "disagree": 0, "too_close_to_tell": 2}}, "HSE06 against r²SCAN": {"on_each_member's_sign": {"agree": 4, "disagree": 0}, "on_each_pair's_order": {"agree": 4, "disagree": 0, "too_close_to_tell": 2}, "mean_difference": 0.218, "mean_absolute_difference_as_percent_of_the_mean_size": 18.4, "mean_absolute_difference_in_changes_between_members_as_percent_of_their_mean_size": 15.8}, "dielectric-dependent r²SCAN hybrid against r²SCAN": {"on_each_member's_sign": {"agree": 4, "disagree": 0}, "on_each_pair's_order": {"agree": 4, "disagree": 0, "too_close_to_tell": 2}, "mean_difference": 0.0825, "mean_absolute_difference_as_percent_of_the_mean_size": 7.0, "mean_absolute_difference_in_changes_between_members_as_percent_of_their_mean_size": 7.0}}}]}